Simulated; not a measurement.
{"material": "ZrO2 with Ti on 6.25% of the cation sites, as a (001) film at -1% biaxial strain", "series": ["Fluorite oxides with 2 Ti on cation sites, in a cell of 32 formula units, as a (001) film at -1% strain: the host changes", "ZrO2 with 2 X on cation sites, in a cell of 32 formula units, as a (001) film at -1% strain: the element X changes", "ZrO2 with 2 Ti on cation sites, in a cell of 32 formula units, as a (001) film: the strain changes"], "method": "Plane-wave PAW DFT in our DFT code, with static nuclei, in a neutral periodic cell of 32 formula units, Zr30Ti2O64. Structures were searched with the learned potential PET-MAD, which also proposed the steps, and relaxed on r²SCAN+rVV10's forces at the k-point (¼, ¼, ¼). Values in r²SCAN, PBEsol and LDA are each relaxed again in that functional, on its own lattice, and HSE06's are single points on the r²SCAN+rVV10 structures. Energies, gaps and charges are taken on four k-points that include Γ, after a search for lower electronic states, which also tries spin in the main method, and in the others if the gap is narrow. A gap is between the last filled and the first empty level there, a defect's included. The smooth cutoff is centred at 570 eV, or 510 eV in HSE06. The film is a bulk cell with no surfaces, whose plane is held at this strain from the same composition's stress-free polar phase (positive is tensile). It can stretch and shear out of that plane. The polar phase's long axis is a, its polar and spacer layers alternate along b, and its polar axis is c. Space groups are those of the pure oxides. The starting state was tested for a plateau by relaxing its atoms further, towards 0.001 eV/Å, and then its cell if they moved, and any fall of over 0.5 meV per formula unit was kept. The reversed states and any minimum on a route weren't tested so. The cations are in one fixed quasi-random arrangement. Coordinations are Hoppe's effective ones, with their weighted bond lengths. The dopants' and vacancies' sites aren't searched again in the reversed state, so it can differ in energy. Uniform reversal is a climbing elastic band on which the rows of anions along c are held in step, as is the ions' net shift along a and b. The atoms are otherwise free. A barrier is its top over the starting state. That top wasn't tested for a second unstable direction, so a lower way may lie beside it. The polarisation is half the charge that a reversal moves along c, by Berry phases. Those phases, and the images' and the reversed state's energies, are at (¼, ¼, ¼). The steepest slope is the field along c at which the band's own path would run downhill throughout. Nothing is relaxed in a field, so it only estimates the intrinsic coercive field. Real films switch by nuclei and moving walls, at lower fields. The free path holds no atoms, and its barrier depends on the cell's size. It was searched with PET-MAD, on which its way between the saddles rests. The other methods have only the saddle that is highest in the main one.", "known_errors": ["The checks against measurements give mean differences, for r²SCAN+rVV10 unless another method is named. Our marks were set beforehand. A value's is in brackets, and changes between compositions or stresses have to be within 50% of their size, with 80% going the right way.", "The polarisation by the tetragonal route, against spontaneous ones inferred from Y-doped HfO2 films: 12% off on 3 values (mark 20%). This met our marks.", "That polarisation, against √3 times the remanent one of (111) HfO2 films with Ce, Y or Zr: 2.1 times as large on 5 values (mark 20%); the changes are 46% off; 2 of 2 go the right way. This missed our marks. A remanent value counts only the part of a film that is polar and switches.", "The steepest slope of a uniform reversal's energy against its polarisation, on the route where it's least, against the coercive fields along c of (111) HfO2 films with Ce, Y or Zr: 7.7 times as large on 5 values (mark 50%). This missed our marks. Films switch by nuclei and moving walls.", "Barriers have no measured values. Other dopants weren't checked, nor the effects of vacancies or strain.", "VASP's r²SCAN+rVV10 differs by 4% on 22 barriers (of 74 meV per formula unit on average).", "In undoped crystals, on 24 barriers (of 106 meV per formula unit on average), the differences from the RPA are 5% for r²SCAN+rVV10, 7% for r²SCAN, 5% for PBEsol, 9% for LDA and 12% for HSE06.", "The free path is searched twice, the second time harder, and the lower sound one is kept. ", "Our DFT code warns that the Berry phases' mesh is coarse, but 2×2×4 k-points changed 15 polarisations by 0.3% at most.", "Another quasi-random arrangement of the dopants changed 48 uniform barriers by 11% on average, and 37 meV per formula unit at most."], "doubts": ["Some of these results are doubtful; see the notes after them."], "starting_state": {"r²SCAN+rVV10": {"a_b_c_A": [5.212, 4.99, 5.098], "angles_deg": [90.2, 90.0, 90.0], "volume_per_cation_site_A3": 33.14, "by_element": {"Ti": {"coordination": 6.1, "bond_A": 2.019, "bader_charge_e": 2.36}, "Zr": {"coordination": 6.8, "bond_A": 2.137, "bader_charge_e": 2.69}, "O": {"coordination": 3.4, "bond_A": 2.126, "bader_charge_e": -1.33}}, "mean_anion_shifts_from_fluorite_A": {"tetragonal_along_a": 0.355, "polar_along_c": 0.294, "antipolar_along_c": 0.289}, "mean_stress_in_the_plane_GPa": -4.5}, "gap_eV": {"r²SCAN+rVV10": 3.43, "HSE06": 4.71}}, "uniform_reversal": {"by the tetragonal structure": {"motion": "The threefold oxygens go back through their fluorite sites, and the same layers end polar.", "barrier_meV_per_formula_unit": {"r²SCAN+rVV10": 43.3, "r²SCAN": 42.2, "PBEsol": 42.1, "LDA": 40.4, "HSE06": 38.8}, "polarisation_uC_per_cm2": {"r²SCAN+rVV10": 57.3, "r²SCAN": 54.6, "PBEsol": 58.1, "LDA": 60.1}, "steepest_slope_as_a_field_there_and_back_MV_per_cm": {"r²SCAN+rVV10": [8.9, 10.9], "r²SCAN": [8.0, 10.8], "PBEsol": [8.9, 10.6], "LDA": [9.5, 10.7]}, "reversed_state's_energy_meV_per_formula_unit": {"r²SCAN+rVV10": 2.6, "r²SCAN": 2.7, "PBEsol": 2.5, "LDA": 2.6}, "r²SCAN+rVV10": {"tetragonal_minimum": "yes", "anions'_mean_travel_against_the_cations_A": 0.589, "effective_charge_of_an_anion_over_that_travel_e": -2.01, "images": {"charge_switched_uC_per_cm2": [0.0, 7.8, 15.6, 23.0, 30.0, 42.9, 57.1, 70.8, 85.7, 91.4, 98.8, 106.6, 114.5], "energy_meV_per_formula_unit": [0.0, 6.4, 20.1, 31.5, 35.3, 27.3, 19.3, 30.3, 43.5, 40.5, 27.8, 10.8, 2.6], "largest_force_left_eV_per_A": 0.03}}, "top": {"r²SCAN+rVV10": {"a_b_c_A": [5.212, 4.99, 5.115], "angles_deg": [89.7, 89.9, 90.0], "volume_per_cation_site_A3": 33.25, "by_element": {"Ti": {"coordination": 4.8, "bond_A": 1.942, "bader_charge_e": 2.35}, "Zr": {"coordination": 6.4, "bond_A": 2.127, "bader_charge_e": 2.69}, "O": {"coordination": 3.1, "bond_A": 2.113, "bader_charge_e": -1.34}}, "mean_anion_shifts_from_fluorite_A": {"tetragonal_along_a": 0.312, "polar_along_c": -0.14, "antipolar_along_c": -0.105}, "mean_stress_in_the_plane_GPa": -5.3}, "gap_eV": {"r²SCAN+rVV10": 3.57, "HSE06": 4.85}}}, "with the layers changing roles": {"motion": "The spacer layers turn polar as the polar ones turn into spacers. Halfway is the Pbcn structure, or the tetragonal one where the antipolar shift vanishes.", "barrier_meV_per_formula_unit": {"r²SCAN+rVV10": 42.5, "r²SCAN": 39.3, "PBEsol": 41.9, "LDA": 39.7, "HSE06": 38.5}, "polarisation_uC_per_cm2": {"r²SCAN+rVV10": 57.1, "r²SCAN": 54.3, "PBEsol": 58.0, "LDA": 60.0}, "steepest_slope_as_a_field_there_and_back_MV_per_cm": {"r²SCAN+rVV10": [10.6, 10.4], "r²SCAN": [9.7, 9.9], "PBEsol": [10.7, 10.7], "LDA": [10.7, 10.7]}, "reversed_state's_energy_meV_per_formula_unit": {"r²SCAN+rVV10": 0.0, "r²SCAN": 0.0, "PBEsol": 0.0, "LDA": 0.0}, "antipolar_shift_near_halfway_A": {"r²SCAN+rVV10": 0.02, "r²SCAN": 0.02, "PBEsol": 0.01, "LDA": 0.01}, "r²SCAN+rVV10": {"anions'_mean_travel_against_the_cations_A": 0.587, "effective_charge_of_an_anion_over_that_travel_e": -2.01, "images": {"charge_switched_uC_per_cm2": [0.0, 11.4, 21.6, 31.1, 44.6, 59.9, 70.3, 76.4, 82.6, 89.0, 96.6, 104.8, 114.2], "energy_meV_per_formula_unit": [0.0, 14.2, 35.1, 42.5, 35.0, 29.9, 35.5, 40.1, 42.5, 39.6, 27.7, 10.3, 0.0], "largest_force_left_eV_per_A": 0.03}}, "top": {"r²SCAN+rVV10": {"a_b_c_A": [5.212, 4.99, 5.11], "angles_deg": [90.5, 89.9, 90.0], "volume_per_cation_site_A3": 33.22, "by_element": {"Ti": {"coordination": 5.2, "bond_A": 1.963, "bader_charge_e": 2.36}, "Zr": {"coordination": 6.4, "bond_A": 2.127, "bader_charge_e": 2.69}, "O": {"coordination": 3.1, "bond_A": 2.114, "bader_charge_e": -1.34}}, "mean_anion_shifts_from_fluorite_A": {"tetragonal_along_a": 0.308, "polar_along_c": -0.123, "antipolar_along_c": 0.1}, "mean_stress_in_the_plane_GPa": -5.4}, "gap_eV": {"r²SCAN+rVV10": 3.55, "HSE06": 4.83}}}, "across the cation planes": {"motion": "The threefold oxygens go on through a plane of cations, by the Pbcm structure. That moves charge the opposite way to the other two routes.", "barrier_meV_per_formula_unit": {"r²SCAN+rVV10": 113.6, "r²SCAN": 125.4, "PBEsol": 117.7, "LDA": 115.3, "HSE06": 143.8}, "polarisation_uC_per_cm2": {"r²SCAN+rVV10": 66.1, "r²SCAN": 68.0, "PBEsol": 65.8, "LDA": 65.8}, "steepest_slope_as_a_field_there_and_back_MV_per_cm": {"r²SCAN+rVV10": [12.7, 12.8], "r²SCAN": [13.5, 13.5], "PBEsol": [13.6, 13.6], "LDA": [14.7, 14.7]}, "reversed_state's_energy_meV_per_formula_unit": {"r²SCAN+rVV10": 0.1, "r²SCAN": 0.1, "PBEsol": 0.2, "LDA": 0.2}, "r²SCAN+rVV10": {"anions'_mean_travel_against_the_cations_A": 0.687, "effective_charge_of_an_anion_over_that_travel_e": -1.99, "images": {"charge_switched_uC_per_cm2": [0.0, 9.0, 19.9, 33.3, 48.9, 66.0, 83.3, 99.0, 112.4, 123.3, 132.2], "energy_meV_per_formula_unit": [0.0, 8.0, 32.6, 67.5, 99.9, 113.6, 99.9, 67.6, 32.6, 8.1, 0.1], "largest_force_left_eV_per_A": 0.03}}, "top": {"r²SCAN+rVV10": {"a_b_c_A": [5.212, 4.99, 5.013], "volume_per_cation_site_A3": 32.59, "by_element": {"Ti": {"coordination": 5.6, "bond_A": 1.974, "bader_charge_e": 2.34}, "Zr": {"coordination": 6.2, "bond_A": 2.122, "bader_charge_e": 2.68}, "O": {"coordination": 3.0, "bond_A": 2.097, "bader_charge_e": -1.33}}, "mean_anion_shifts_from_fluorite_A": {"tetragonal_along_a": 0.369, "polar_along_c": 0.626, "antipolar_along_c": 0.626}, "mean_stress_in_the_plane_GPa": -2.7}, "gap_eV": {"r²SCAN+rVV10": 3.56, "HSE06": 4.81}}}}, "easiest_uniform_route": {"r²SCAN+rVV10": "with the layers changing roles or by the tetragonal structure (within 2 meV)", "r²SCAN": "with the layers changing roles", "PBEsol": "with the layers changing roles or by the tetragonal structure (within 2 meV)", "LDA": "with the layers changing roles or by the tetragonal structure (within 2 meV)", "HSE06": "with the layers changing roles or by the tetragonal structure (within 2 meV)"}, "lowest_free_path_found": {"search": "PET-MAD relaxed 14 paths, towards 3 reversed states. The one that was kept, by its r²SCAN+rVV10 top, began as the route across the cation planes, taken by single rows of oxygen. It has 5 high summits in PET-MAD, of which r²SCAN+rVV10 refined 2.", "barrier_meV_per_formula_unit": {"r²SCAN+rVV10": 29.8, "r²SCAN": 32.2, "PBEsol": 28.8, "LDA": 29.7, "HSE06": 35.8}, "PET-MAD": {"deepest_well_on_the_way_under_both_polar_states_meV_per_formula_unit": 43}, "r²SCAN+rVV10": {"barrier_eV_per_cell": 0.95, "barrier_over_the_lowest_uniform_one": 0.7, "rows_of_oxygen_at_the_top": {"under a fifth of the way": 0, "on their way": 1, "over four fifths of the way": 7}}, "top": {"r²SCAN+rVV10": {"a_b_c_A": [5.212, 4.99, 5.093], "angles_deg": [91.2, 89.9, 90.0], "volume_per_cation_site_A3": 33.1, "by_element": {"Ti": {"coordination": 6.2, "bond_A": 2.026, "bader_charge_e": 2.35}, "Zr": {"coordination": 6.7, "bond_A": 2.135, "bader_charge_e": 2.68}, "O": {"coordination": 3.3, "bond_A": 2.122, "bader_charge_e": -1.33}}, "mean_anion_shifts_from_fluorite_A": {"tetragonal_along_a": 0.298, "polar_along_c": 0.897, "antipolar_along_c": 0.898}, "mean_stress_in_the_plane_GPa": -3.6}, "gap_eV": {"r²SCAN+rVV10": 3.48, "HSE06": 4.75}}}, "changes": {"from": "ZrO2 with Ti on 6.25% of the cation sites, as a (001) film at 0% biaxial strain", "the barrier to uniform reversal by the tetragonal structure, in meV per formula unit": {"r²SCAN+rVV10": 2.1, "r²SCAN": 3.2, "PBEsol": 0.6, "LDA": -0.6, "HSE06": 0.7, "methods_agree_on_the_sign": "too close to tell"}, "the barrier to uniform reversal with the layers changing roles, in meV per formula unit": {"r²SCAN+rVV10": 5.7, "r²SCAN": 7.1, "PBEsol": 4.1, "LDA": 0.3, "HSE06": 5.6, "methods_agree_on_the_sign": "too close to tell"}, "the barrier to uniform reversal across the cation planes, in meV per formula unit": {"r²SCAN+rVV10": -7.1, "r²SCAN": -10.8, "PBEsol": -7.1, "LDA": -4.3, "HSE06": -11.8, "methods_agree_on_the_sign": "yes"}, "the barrier on the lowest free path found, in meV per formula unit": {"r²SCAN+rVV10": 1.6, "r²SCAN": 6.8, "PBEsol": -0.6, "LDA": -0.8, "HSE06": 12.8, "methods_agree_on_the_sign": "too close to tell", "note": "The two paths lead to different reversed states, by different routes, which the methods can rank differently."}, "the polarisation that reverses by the tetragonal structure, in μC/cm²": {"r²SCAN+rVV10": 4.7, "r²SCAN": 5.6, "PBEsol": 4.4, "LDA": 3.3, "methods_agree_on_the_sign": "yes"}, "the polarisation that reverses across the cation planes, in μC/cm²": {"r²SCAN+rVV10": -2.4, "r²SCAN": -3.4, "PBEsol": -2.1, "LDA": -0.9, "methods_agree_on_the_sign": "yes"}}, "r²SCAN+rVV10_structure_at_the_top_with_the_layers_changing_roles": {"cell_A": [[10.423, 0.0, 0.0], [0.0, 9.98, 0.0], [0.015, -0.088, 10.219]], "fractional_positions": {"Ti": "0.0143 0.9988 0.0268; 0.2344 0.5008 0.2805", "Zr": "0.0080 0.9969 0.5282; 0.9950 0.2478 0.2718; 0.9920 0.2545 0.7787; 0.0094 0.4953 0.0280; 0.0076 0.4981 0.5265; 0.9924 0.7519 0.2738; 0.9931 0.7605 0.7834; 0.2401 0.9968 0.2767; 0.2426 0.9979 0.7776; 0.2576 0.2610 0.0340; 0.2578 0.2524 0.5239; 0.2421 0.4963 0.7768; 0.2559 0.7540 0.0275; 0.2566 0.7503 0.5250; 0.5047 0.9989 0.0284; 0.5054 0.9955 0.5251; 0.4976 0.2530 0.2795; 0.4901 0.2548 0.7774; 0.5048 0.5009 0.0278; 0.5079 0.4935 0.5271; 0.4965 0.7493 0.2758; 0.4927 0.7548 0.7765; 0.7448 0.9930 0.2771; 0.7424 0.0011 0.7765; 0.7510 0.2527 0.0242; 0.7597 0.2520 0.5271; 0.7467 0.4959 0.2750; 0.7435 0.4989 0.7777; 0.7536 0.7551 0.0271; 0.7594 0.7534 0.5295", "O": "0.1600 0.1133 0.1304; 0.0934 0.1162 0.3845; 0.1603 0.1118 0.6323; 0.0777 0.1052 0.8857; 0.1041 0.3673 0.1497; 0.1547 0.3727 0.3935; 0.1042 0.3650 0.6475; 0.1435 0.3652 0.8994; 0.1643 0.6128 0.1410; 0.0892 0.6097 0.3778; 0.1638 0.6081 0.6283; 0.0901 0.6146 0.8851; 0.0977 0.8724 0.1442; 0.1449 0.8654 0.3977; 0.1053 0.8650 0.6490; 0.1461 0.8680 0.9001; 0.4116 0.1503 0.1273; 0.3442 0.1281 0.3836; 0.4099 0.1371 0.6320; 0.3323 0.1427 0.8815; 0.3471 0.4016 0.1566; 0.4012 0.3720 0.4053; 0.3544 0.3830 0.6494; 0.3929 0.3853 0.9009; 0.4155 0.6525 0.1222; 0.3337 0.6220 0.3752; 0.4120 0.6382 0.6298; 0.3386 0.6385 0.8814; 0.3519 0.8917 0.1473; 0.3952 0.8713 0.4010; 0.3534 0.8823 0.6489; 0.3950 0.8853 0.8988; 0.6619 0.1120 0.1316; 0.5912 0.1088 0.3796; 0.6604 0.1101 0.6275; 0.5854 0.1147 0.8817; 0.6017 0.3696 0.1498; 0.6512 0.3653 0.3991; 0.6056 0.3658 0.6511; 0.6429 0.3712 0.9010; 0.6603 0.6133 0.1323; 0.5875 0.6067 0.3783; 0.6631 0.6103 0.6288; 0.5899 0.6151 0.8809; 0.6019 0.8695 0.1507; 0.6470 0.8638 0.3999; 0.6046 0.8668 0.6497; 0.6457 0.8715 0.9008; 0.9161 0.1214 0.1238; 0.8430 0.1352 0.3809; 0.9108 0.1374 0.6328; 0.8300 0.1529 0.8715; 0.8545 0.3710 0.1507; 0.9015 0.3796 0.3977; 0.8555 0.3845 0.6491; 0.8940 0.3921 0.8988; 0.9074 0.6286 0.1334; 0.8405 0.6359 0.3832; 0.9151 0.6414 0.6320; 0.8379 0.6500 0.8762; 0.8511 0.8723 0.1541; 0.8970 0.8822 0.3995; 0.8562 0.8847 0.6519; 0.9006 0.8991 0.9073"}}, "notes_on_the_results": {"doubts": ["In PET-MAD the free path passes through a structure 43 meV per formula unit below both polar states. The barrier that is given counts from the start, and the climb out of that structure is larger."]}, "run_times": ["tighter r²SCAN+rVV10 relaxations of the phases in our DFT code, 6 runs (96 atoms): 39 to 168 s each on 8 vCPUs (AMD EPYC, Intel Xeon).", "one route's r²SCAN+rVV10 relaxations and elastic bands in our DFT code, with starts and steps from PET-MAD, 3 runs (96 atoms): 1,145 to 1,389 s each on 8 vCPUs (Intel Xeon).", "a search for paths with PET-MAD, and its r²SCAN+rVV10 saddles in our DFT code, 2 runs (96 atoms): 888 to 1,038 s each on 16 vCPUs (AMD EPYC).", "r²SCAN+rVV10 single points in our DFT code, with a search for lower electronic states and Bader charges (96 atoms): 3,559 s on 8 vCPUs (Intel Xeon).", "the phases, bands and saddle relaxed again in r²SCAN, in our DFT code, with steps from PET-MAD (96 atoms): 3,684 s on 8 vCPUs (Intel Xeon).", "tighter r²SCAN relaxations of the phases in our DFT code (96 atoms): 337 s on 8 vCPUs (Intel Xeon).", "r²SCAN single points in our DFT code, with a search for lower electronic states (96 atoms): 1,025 s on 8 vCPUs (Intel Xeon).", "the phases, bands and saddle relaxed again in PBEsol, in our DFT code, with steps from PET-MAD (96 atoms): 2,059 s on 8 vCPUs (Intel Xeon).", "tighter PBEsol relaxations of the phases in our DFT code (96 atoms): 239 s on 8 vCPUs (Intel Xeon).", "PBEsol single points in our DFT code, with a search for lower electronic states (96 atoms): 464 s on 8 vCPUs (Intel Xeon).", "the phases, bands and saddle relaxed again in LDA, in our DFT code, with steps from PET-MAD (96 atoms): 1,242 s on 8 vCPUs (Intel Xeon).", "tighter LDA relaxations of the phases in our DFT code (96 atoms): 215 s on 8 vCPUs (Intel Xeon).", "LDA single points in our DFT code, with a search for lower electronic states (96 atoms): 207 s on 8 vCPUs (Intel Xeon).", "HSE06 single points in our DFT code, with a search for lower electronic states (96 atoms): 3,554 s on 16 vCPUs (Intel Xeon).", "r²SCAN+rVV10 single points in our DFT code, with a search for lower electronic states and Berry phases (96 atoms): 1,935 s on 8 vCPUs (AMD EPYC).", "r²SCAN single points in our DFT code, with a search for lower electronic states and Berry phases (96 atoms): 2,944 s on 8 vCPUs (Intel Xeon).", "PBEsol single points in our DFT code, with a search for lower electronic states and Berry phases (96 atoms): 1,165 s on 8 vCPUs (Intel Xeon).", "LDA single points in our DFT code, with a search for lower electronic states and Berry phases (96 atoms): 1,827 s on 8 vCPUs (Intel Xeon)."]}